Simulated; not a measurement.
{"material": "amorphous SiO₂/largely crystalline HfO₂ with an oxide layer of 50% Ce and 50% Te", "family": "dipole layers between amorphous silica and largely crystalline hafnia", "design": {"dopant": "Ce", "codopant": "Te", "share": 50}, "added_cations_1e14_per_cm2": {"Ce": 3.63, "Te": 3.63}, "method": "Learned potentials made this structure. NEP89 quenched the two films, and PET-MAD relaxed them, and then, with every mass set to 25 u, melted the middle of the stack at 5000 K, held it at 3200 K for 4.5 ps, cooled it to 1400 K in 9 ps and then to 100 K, and relaxed it. r²SCAN at 500 eV (PAW, Γ point, dipole correction) then relaxed it for up to 12 steps, towards 0.12 eV/Å. Atoms tagged 0 stayed where the potentials put them, and those tagged 2 moved as one body. The undoped stacks' and crystalline oxides' values were calculated beforehand in the DFT code, with the same PAW files. A threshold shift is the vacuum step of a blank, which is the same stack with a layer of HfO₂, less this stack's.", "check_against_measurements": "This method missed its check: for six elements, differences between mean shifts were 0.32 V off, where 0.25 was allowed and predicting no change gives 0.44. That supports a large change's direction, and not its size. The other quantities are unchecked. No measured shift was compared for Ce. No measured shift was compared for Te.", "limits": "There is no silicon channel, gate metal or fixed charge, and the layer was put at the interface by hand. The potentials have no explicit long-range electrostatics. PET-MAD's energies favour large dipoles more than r²SCAN's do, so it probably exaggerates differences between layers. The slab's free faces can set its gap. The melt's height is fixed by an assumed volume for each oxide, which the added thickness mostly repeats.", "note": "This is one small glass. Its step scatters from glass to glass by 0.6 to 1.2 V, depending on the layer, so only the mean of many is a prediction. A state's shares are as the DFT code divides it among the atoms, and another division would give other shares.", "zero_of_the_shifts": "The blank only adds HfO₂ to HfO₂, which should shift nothing, yet its vacuum step lies 0.26 ± 0.05 V from that of the stack with no layer, for an unknown cause. So the zero of these shifts is unsure by about that much, and those from the blank were mostly more negative than the measured ones.", "threshold_shift_of_all_cells_V": {"mean": -0.607, "standard_error": 0.07, "cells": 121, "mean_from_the_stack_with_no_layer": -0.352}, "left_out_of_the_mean_because": "the gap was under 0.2 eV", "r2SCAN": {"vacuum_step_hafnia_less_silica_eV": -0.247, "slab_gap_eV": 0.085, "highest_filled_state_shares": {"O": 0.95, "Si": 0.0, "Hf": 0.05, "Ce": 0.0, "Te": 0.0}, "lowest_empty_state_shares": {"O": 0.04, "Si": 0.0, "Hf": 0.0, "Ce": 0.96, "Te": 0.0}, "threshold_shift_V": -1.697, "largest_force_left_eV_per_angstrom": 0.234, "dopants": {"Ce": {"effective_coordination_number": 4.56, "oxygen_bond_angstrom": 2.193, "share_of_its_oxygens_on_Si": 0.5, "share_of_its_oxygens_on_Hf": 0.39}, "Te": {"effective_coordination_number": 3.07, "oxygen_bond_angstrom": 1.906, "share_of_its_oxygens_on_Si": 0.5, "share_of_its_oxygens_on_Hf": 0.33}}, "Si_O_Si_bridges": 40, "oxygens_on_one_Si": 16, "O_O_bonds": 0}, "structure_from_the_learned_potentials": {"cell_angstrom": [10.5, 10.5, 30.0], "elements": "O O O O O Si Si O Si Si Si Si O O O O O O Si O O O Si O Si Si O Si Si O O O O O O Si O O O O Si O O O O Si Si Si O O O Si Si Si O O O O O O O Si O O O Si O O Si Si O O Hf Hf O Hf Hf O Hf O O O O O Hf O O O O Hf O O Hf Hf Hf Hf Hf O Hf O O Hf Hf O O O O O O O O Hf O O Hf O Hf O O O O O Hf O O Hf O O O O O Hf O O O O Hf O Hf O O O Hf O Ce Te Te O Te Ce O O O O Ce Te O O O O O O O Ce O O O O", "tags": "111000101010110100111100010011000101110011101011010100111101110001110000212121122211121111122121111122212111222222222221211111122122211121121222111111111111111111111111", "positions_angstrom": [[5.51, 0.574, 17.153], [1.113, 8.428, 9.882], [0.719, 8.778, 12.565], [3.056, 2.138, 5.42], [9.836, 2.84, 7.712], [6.588, 8.017, 8.669], [8.037, 6.581, 10.992], [6.633, 6.939, 7.465], [2.671, 8.222, 9.417], [5.746, 5.693, 6.977], [3.026, 3.641, 11.909], [9.728, 3.36, 6.158], [9.25, 10.227, 10.664], [6.661, 8.693, 15.245], [7.892, 8.933, 8.515], [3.039, 2.349, 10.868], [4.562, 0.267, 6.587], [6.863, 2.815, 7.653], [3.009, 6.523, 11.666], [8.543, 0.421, 13.142], [7.039, 0.6, 9.706], [6.832, 7.243, 10.087], [1.737, 2.535, 6.253], [1.404, 1.349, 7.33], [3.181, 6.99, 6.833], [0.436, 7.845, 11.254], [0.522, 5.616, 8.662], [4.098, 9.515, 7.454], [0.641, 8.688, 14.227], [8.411, 2.194, 11.148], [2.936, 9.624, 8.605], [5.341, 8.984, 8.343], [10.031, 4.957, 6.283], [0.999, 10.133, 14.886], [1.696, 6.51, 6.432], [9.262, 0.911, 11.807], [3.457, 7.825, 10.79], [1.66, 7.534, 14.771], [3.284, 7.019, 8.467], [5.412, 4.876, 8.338], [5.646, 2.777, 13.279], [0.536, 2.003, 9.753], [3.552, 5.058, 11.226], [1.871, 3.975, 7.022], [4.069, 3.244, 13.107], [6.883, 3.196, 6.058], [3.606, 4.504, 16.542], [3.122, 6.849, 14.686], [3.531, 8.483, 6.331], [3.544, 6.861, 13.136], [0.426, 2.668, 5.298], [7.14, 5.449, 13.63], [5.512, 3.273, 8.453], [0.095, 1.511, 8.285], [9.386, 7.515, 11.045], [7.424, 6.549, 12.494], [1.338, 6.48, 11.527], [1.928, 0.875, 17.165], [6.562, 4.777, 5.928], [0.278, 1.337, 12.227], [6.136, 2.193, 14.695], [8.395, 10.271, 9.263], [9.449, 0.382, 8.187], [4.343, 6.039, 6.253], [8.344, 2.953, 5.45], [6.826, 1.861, 10.737], [5.851, 2.911, 9.978], [8.538, 4.992, 14.338], [0.892, 5.282, 7.123], [4.426, 1.811, 6.211], [4.299, 2.592, 7.634], [5.72, 2.302, 5.363], [7.247, 1.866, 24.272], [0.202, 2.872, 20.573], [1.994, 0.722, 24.692], [0.246, 8.103, 20.529], [3.747, 1.873, 24.272], [5.473, 9.49, 21.022], [0.927, 2.798, 17.232], [1.991, 5.976, 24.7], [0.244, 3.126, 22.693], [8.994, 8.416, 24.641], [8.966, 6.999, 20.712], [8.982, 1.765, 20.679], [3.76, 2.761, 20.634], [5.499, 0.722, 24.695], [4.97, 5.19, 17.157], [3.168, 5.334, 15.197], [1.94, 1.713, 20.747], [7.221, 2.883, 20.539], [2.14, 4.5, 17.333], [0.242, 5.651, 22.885], [3.742, 7.126, 24.27], [2.074, 0.247, 19.264], [8.995, 9.784, 23.163], [5.412, 5.483, 19.369], [7.184, 8.089, 20.555], [5.569, 4.261, 21.051], [8.916, 5.582, 19.241], [1.967, 6.979, 20.845], [8.992, 5.974, 24.702], [0.244, 1.869, 24.273], [5.496, 9.787, 23.167], [0.368, 9.462, 19.009], [5.494, 5.978, 24.699], [2.011, 9.519, 21.006], [7.123, 4.135, 18.927], [1.878, 4.271, 21.036], [7.247, 0.401, 22.874], [5.494, 3.164, 24.647], [8.995, 3.161, 24.655], [1.994, 9.79, 23.163], [1.991, 8.417, 24.635], [0.243, 8.377, 22.682], [7.245, 7.123, 24.272], [0.243, 0.404, 22.877], [8.994, 4.533, 23.18], [7.254, 3.124, 22.694], [5.49, 8.418, 24.641], [6.03, 1.666, 12.131], [3.745, 8.378, 22.683], [3.783, 1.457, 19.062], [1.988, 5.488, 19.395], [5.43, 6.969, 20.819], [7.105, 9.399, 19.0], [5.433, 0.217, 19.324], [0.221, 4.095, 18.927], [7.249, 8.373, 22.685], [3.743, 5.65, 22.886], [2.761, 0.676, 13.055], [3.748, 0.404, 22.879], [5.494, 4.538, 23.177], [1.996, 3.164, 24.647], [9.823, 3.579, 16.305], [7.081, 1.549, 18.904], [5.527, 1.694, 20.844], [0.242, 7.125, 24.269], [1.43, 2.376, 15.214], [3.701, 8.095, 20.55], [8.993, 0.717, 24.693], [8.987, 9.48, 20.977], [7.246, 5.65, 22.886], [1.991, 4.537, 23.176], [3.746, 3.126, 22.69], [0.062, 4.253, 10.34], [9.801, 5.377, 15.714], [2.5, 0.848, 15.26], [8.739, 0.568, 16.772], [5.898, 7.281, 16.203], [6.061, 2.407, 16.898], [8.678, 5.952, 17.06], [8.601, 5.127, 10.558], [0.257, 6.608, 19.015], [8.976, 4.305, 20.939], [8.961, 0.204, 19.038], [1.951, 0.822, 11.391], [0.331, 1.619, 18.824], [4.136, 7.754, 15.595], [6.137, 6.033, 14.772], [3.666, 6.668, 19.014], [3.75, 4.172, 19.275], [3.996, 2.96, 16.314], [3.725, 9.449, 19.031], [8.294, 10.104, 15.078], [9.652, 8.352, 14.709], [6.484, 4.15, 12.959], [1.425, 3.886, 12.065], [7.14, 6.646, 19.043]]}, "structure_after_r2SCAN": {"cell_angstrom": [10.5, 10.5, 30.0], "elements": "O O O O O Si Si O Si Si Si Si O O O O O O Si O O O Si O Si Si O Si Si O O O O O O Si O O O O Si O O O O Si Si Si O O O Si Si Si O O O O O O O Si O O O Si O O Si Si O O Hf Hf O Hf Hf O Hf O O O O O Hf O O O O Hf O O Hf Hf Hf Hf Hf O Hf O O Hf Hf O O O O O O O O Hf O O Hf O Hf O O O O O Hf O O Hf O O O O O Hf O O O O Hf O Hf O O O Hf O Ce Te Te O Te Ce O O O O Ce Te O O O O O O O Ce O O O O", "tags": "111000101010110100111100010011000101110011101011010100111101110001110000212121122211121111122121111122212111222222222221211111122122211121121222111111111111111111111111", "positions_angstrom": [[4.631, 0.374, 17.131], [1.024, 8.385, 9.8], [0.581, 8.681, 12.47], [3.056, 2.138, 5.42], [9.836, 2.84, 7.712], [6.588, 8.017, 8.669], [7.918, 6.504, 10.961], [6.633, 6.939, 7.465], [2.614, 8.214, 9.403], [5.746, 5.693, 6.977], [2.97, 3.574, 11.791], [9.728, 3.36, 6.158], [9.202, 10.211, 10.656], [6.493, 8.351, 15.395], [7.892, 8.933, 8.515], [2.962, 2.232, 10.836], [4.562, 0.267, 6.587], [6.863, 2.815, 7.653], [2.829, 6.405, 11.586], [8.371, 0.308, 13.114], [7.0, 0.596, 9.66], [6.755, 7.214, 10.06], [1.737, 2.535, 6.253], [1.404, 1.349, 7.33], [3.181, 6.99, 6.833], [0.304, 7.778, 11.146], [0.522, 5.616, 8.662], [4.098, 9.515, 7.454], [0.338, 8.544, 14.115], [8.303, 2.147, 11.19], [2.936, 9.624, 8.605], [5.341, 8.984, 8.343], [10.031, 4.957, 6.283], [0.524, 10.009, 14.776], [1.696, 6.51, 6.432], [9.146, 0.859, 11.84], [3.303, 7.772, 10.822], [1.376, 7.448, 14.702], [3.284, 7.019, 8.467], [5.412, 4.876, 8.338], [5.507, 2.634, 13.232], [0.485, 2.034, 9.754], [3.396, 4.986, 11.026], [1.871, 3.975, 7.022], [4.007, 3.275, 12.994], [6.883, 3.196, 6.058], [2.864, 4.166, 16.481], [2.763, 6.62, 14.655], [3.531, 8.483, 6.331], [3.245, 6.557, 13.114], [0.426, 2.668, 5.298], [6.989, 5.29, 13.567], [5.512, 3.273, 8.453], [0.095, 1.511, 8.285], [9.243, 7.466, 11.001], [7.189, 6.384, 12.399], [1.16, 6.375, 11.388], [1.102, 0.614, 17.166], [6.562, 4.777, 5.928], [0.151, 1.315, 12.231], [5.778, 2.025, 14.683], [8.372, 10.28, 9.249], [9.449, 0.382, 8.187], [4.343, 6.039, 6.253], [8.344, 2.953, 5.45], [6.739, 1.807, 10.739], [5.814, 2.904, 9.982], [8.468, 5.132, 14.226], [0.892, 5.282, 7.123], [4.426, 1.811, 6.211], [4.299, 2.592, 7.634], [5.72, 2.302, 5.363], [6.318, 1.521, 24.236], [-0.688, 2.54, 20.549], [1.065, 0.378, 24.656], [-0.661, 7.765, 20.492], [2.817, 1.528, 24.236], [4.552, 9.156, 20.969], [0.061, 2.499, 17.232], [1.062, 5.631, 24.664], [-0.685, 2.781, 22.657], [8.065, 8.071, 24.605], [8.062, 6.662, 20.685], [8.085, 1.426, 20.654], [2.855, 2.425, 20.616], [4.57, 0.377, 24.659], [4.225, 4.762, 17.177], [2.546, 5.122, 15.184], [1.019, 1.37, 20.754], [6.326, 2.548, 20.524], [1.374, 4.136, 17.241], [-0.688, 5.306, 22.849], [2.813, 6.781, 24.234], [1.154, -0.082, 19.27], [8.066, 9.439, 23.127], [4.508, 5.145, 19.329], [6.263, 7.766, 20.522], [4.676, 3.915, 21.001], [8.008, 5.259, 19.237], [1.059, 6.637, 20.794], [8.063, 5.629, 24.667], [-0.686, 1.524, 24.237], [4.566, 9.442, 23.131], [-0.554, 9.124, 18.962], [4.565, 5.633, 24.663], [1.082, 9.171, 20.964], [6.282, 3.791, 18.879], [0.957, 3.935, 21.001], [6.318, 0.056, 22.839], [4.564, 2.82, 24.611], [8.066, 2.816, 24.619], [1.064, 9.445, 23.127], [1.062, 8.072, 24.6], [-0.686, 8.033, 22.647], [6.316, 6.778, 24.236], [-0.686, 0.059, 22.841], [8.065, 4.188, 23.144], [6.324, 2.779, 22.658], [4.561, 8.074, 24.606], [5.871, 1.513, 12.074], [2.816, 8.033, 22.648], [2.852, 1.121, 19.066], [1.109, 5.16, 19.368], [4.52, 6.632, 20.776], [6.19, 9.068, 18.948], [4.512, -0.103, 19.268], [-0.61, 3.77, 18.868], [6.32, 8.028, 22.649], [2.814, 5.306, 22.851], [2.596, 0.737, 13.146], [2.818, 0.059, 22.843], [4.565, 4.194, 23.141], [1.067, 2.819, 24.611], [9.056, 3.408, 16.254], [6.209, 1.222, 18.879], [4.635, 1.354, 20.788], [-0.687, 6.78, 24.233], [0.734, 2.169, 15.249], [2.8, 7.762, 20.507], [8.064, 0.373, 24.657], [8.063, 9.139, 20.926], [6.317, 5.305, 22.85], [1.062, 4.192, 23.14], [2.817, 2.781, 22.654], [0.021, 4.233, 10.328], [9.29, 5.244, 15.93], [1.947, 0.759, 15.409], [7.968, 0.427, 16.705], [5.612, 6.912, 16.172], [5.43, 2.133, 16.884], [7.851, 5.71, 16.992], [8.548, 5.078, 10.494], [-0.649, 6.276, 18.953], [8.082, 3.969, 20.892], [8.058, -0.122, 19.035], [1.846, 0.757, 11.483], [-0.566, 1.284, 18.801], [3.887, 7.435, 15.5], [5.884, 5.726, 14.683], [2.773, 6.332, 18.963], [2.839, 3.84, 19.266], [3.288, 2.635, 16.144], [2.809, 9.124, 18.992], [8.038, 9.879, 15.01], [9.327, 8.135, 14.482], [6.521, 3.892, 12.938], [1.363, 3.813, 11.993], [6.248, 6.315, 19.014]]}, "run_times": ["melt and quench of 2 cells with the learned potential PET-MAD, 64 runs (168 atoms): 3,313 to 7,117 s each on 4 vCPUs (AMD EPYC).", "r²SCAN relaxation, 127 runs (168 atoms): 425 to 18,325 s each on 16 vCPUs (AMD EPYC, Intel Xeon).", "HSE06 single point, 4 runs (168 atoms): 764 to 3,109 s each on 16 vCPUs (AMD EPYC, Intel Xeon)."]}